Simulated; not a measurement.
{"series": "B in place of Al at the dislocations of AlN", "what_changes": "the dislocation", "about": "These values are gathered from the members' own records, and the series may have further members that aren't given here. A pair of members is compared in the methods that have both. The methods disagree on it if two put it in opposite orders, each by more than any stated margin, and it's otherwise too close to tell if one is within that margin. Signs are counted likewise. A percentage is null where the mean size is within the margin. Agreement between methods doesn't show that they're right.", "quantities": [{"quantity": "the binding energy at the best place found, with the Fermi level at mid-gap unless a note says otherwise, in eV (positive for attraction)", "methods_and_checks": ["Plane-wave PAW DFT, on periodic arrays of dislocations 1 to 4 nm apart. r²SCAN relaxed the structures, and the other methods are single points. This kind of calculation missed its small check against measurements. In Si, r²SCAN binds neutral O 44% and neutral B 90% more strongly than measured, and neutral Au 53% more weakly, though measurements average over sites. A weaker check of sites, mostly against images of nitride alloys, passed with 9 of 10: in eight cases in GaN, AlN and diamond (four from one experiment) r²SCAN puts the solute on the observed side of the core, as its size alone would, and in GaN it picks the dislocation that gathers more Al, but not the one that gathers more Mg. Binding energies in other hosts, and the charge levels, are unchecked."], "members": [{"member": "perfect basal screw dislocation (shuffle set)", "r²SCAN": 1.47, "HSE06": 1.42, "dielectric-dependent r²SCAN hybrid": 1.64}, {"member": "threading edge (a-type) dislocation (4 ring)", "note": "Its record lists doubts.", "r²SCAN": 3.63, "HSE06": 3.58, "dielectric-dependent r²SCAN hybrid": 3.89}, {"member": "threading screw (c-type) dislocation", "r²SCAN": 3.79, "HSE06": 3.76, "dielectric-dependent r²SCAN hybrid": 4.0}, {"member": "threading mixed (a+c) dislocation", "note": "Its record lists doubts.", "r²SCAN": 3.01, "HSE06": 2.97, "dielectric-dependent r²SCAN hybrid": 3.2}], "agreement": {"margin": 0.03, "all methods": {"on_each_member's_sign": {"agree": 4, "disagree": 0}, "on_each_pair's_order": {"agree": 6, "disagree": 0}}, "HSE06 against r²SCAN": {"on_each_member's_sign": {"agree": 4, "disagree": 0}, "on_each_pair's_order": {"agree": 6, "disagree": 0}, "mean_difference": -0.0425, "mean_absolute_difference_as_percent_of_the_mean_size": 1.4, "mean_absolute_difference_in_changes_between_members_as_percent_of_their_mean_size": 0.9}, "dielectric-dependent r²SCAN hybrid against r²SCAN": {"on_each_member's_sign": {"agree": 4, "disagree": 0}, "on_each_pair's_order": {"agree": 6, "disagree": 0}, "mean_difference": 0.208, "mean_absolute_difference_as_percent_of_the_mean_size": 7.0, "mean_absolute_difference_in_changes_between_members_as_percent_of_their_mean_size": 3.8}}}]}